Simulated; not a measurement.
{"formula": "CuCrSbO6", "space_group": "P4_2nm", "property": "electric field gradients and quadrupole couplings", "method": {"name": "r²SCAN+U (U = 3 eV on Cu and 1 eV on Cr)", "program": "dft", "known_error": "In our tests on 74 crystals, none a known magnet or with a U, 83 quadrupole couplings lay typically 10% from the measured ones, but small ones can be far off, and in four salts with nearly degenerate d orbitals Fe's Mössbauer splittings were mostly 1.6 to 3 times too large."}, "notes": ["The gradients are for atoms at rest. Vzz is the tensor's principal value of largest size. A coupling is the size of eQVzz/h, for the isotope's tabulated quadrupole moment Q (Stone, IAEA, INDC(NDS)-0833, 2021). A site's number counts its element's sites in the structure's order.", "Spin–orbit coupling is left out, which can move the gradients at and beside Sb. In our tests it moved some heavy elements' by next to nothing, and Bi's in Bi₂Se₃ by over half.", "The gradients are those of the magnetic state, whose order, uneven filling of the orbitals or slight distortion can give a site a gradient or an asymmetry that the structure's symmetry forbids. Where it makes a site's atoms differ, the largest is given. An NQR line leaves out the hyperfine field of that order, which would split it.", "The remaining notes are on the crystal's structure and ground state.", "In our tests on ten oxides and oxychlorides of divalent Cu, the gap in r²SCAN with a U missed measured ones by 0.4 eV on average, and was from 1.0 too narrow to 0.4 too wide.", "r²SCAN+U can choose the wrong magnetic order, or give one to a crystal that really has none."], "caution": "The crystal's structure or ground state is in some doubt; see the notes after the results.", "values": {"sites": {"Cu": {"Vzz_1e21_V_per_m2": -0.9, "asymmetry": 0.59, "Vzz_axis": "at right angles to c (towards a neighbouring O)", "isotope": "63Cu", "quadrupole_coupling_size_MHz": 4.77, "highest_NQR_line_MHz": 2.52}, "Cr": {"Vzz_1e21_V_per_m2": -8.99, "asymmetry": 0.34, "isotope": "53Cr", "quadrupole_coupling_size_MHz": 32.6, "highest_NQR_line_MHz": 16.6}, "Sb": {"Vzz_1e21_V_per_m2": 4.99, "asymmetry": 0.12, "isotope": "121Sb", "quadrupole_coupling_size_MHz": 65.5, "highest_NQR_line_MHz": 19.6}, "O1": {"Vzz_1e21_V_per_m2": -10.4, "asymmetry": 0.56, "isotope": "17O", "quadrupole_coupling_size_MHz": 6.42, "highest_NQR_line_MHz": 1.83}, "O2": {"Vzz_1e21_V_per_m2": -10.7, "asymmetry": 0.37, "isotope": "17O", "quadrupole_coupling_size_MHz": 6.63, "highest_NQR_line_MHz": 1.94}, "O3": {"Vzz_1e21_V_per_m2": -8.8, "asymmetry": 0.34, "isotope": "17O", "quadrupole_coupling_size_MHz": 5.45, "highest_NQR_line_MHz": 1.6}}}, "structure": {"cell": {"a": 4.513, "c": 9.052}, "sites": [["Cu", "2a", 0, 0, 0], ["Cr", "2a", 0, 0, 0.3329], ["Sb", "2a", 0, 0, 0.6654], ["O", "4c", 0.1921, 0.1921, 0.1711], ["O", "4c", 0.1934, 0.1934, 0.4949], ["O", "4c", 0.2044, 0.2044, 0.8315]], "relaxed_in": "r²SCAN+U (U = 3 eV on Cu and 1 eV on Cr)", "starting_structure": "a calculated one from the Alexandria database"}, "ground_state": {"method": "r²SCAN+U", "program": "dft", "energy_above_hull_meV_per_atom": 99, "magnetic_order": "ferrimagnetic"}, "notes_on_the_results": {"notes": ["By Löwdin's projections, Cu's d orbitals hold 9.00 electrons, and dxy + dx²−y² − (dxz + dyz)/2 − dz² is +0.03, with z along the axis of Vzz. These counts move charge from anions to cations, so they compare only between sites with like neighbours, and to about 0.03 electron. A positive imbalance makes Vzz more positive, but uneven p orbitals, which aren't counted, often outweigh it.", "The remaining notes are on the crystal's structure and ground state.", "The electrons with a U may settle in several states, and this is the lowest that a search found in this cell."]}, "run_times": {"this_property": ["r²SCAN+U single point with electric field gradients (18 atoms, 192 k-points, spin-polarised): 1.7 min on 4 vCPUs (AMD EPYC).", "r²SCAN+U single point (18 atoms, 192 k-points, spin-polarised): 1.7 min on 4 vCPUs (AMD EPYC).", "Together these used 13 vCPU-minutes."]}}